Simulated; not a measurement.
{"formula": "MnHfN2", "space_group": "I4_1/amd", "property": "orbital make-up of the electronic states", "method": {"name": "r²SCAN, with Löwdin's projections of the states", "program": "our DFT code", "known_error": "In our tests on 61 crystals, our DFT code and VASP agreed within 0.05 eV on a centre and 1 point on a share nine times in ten, but another choice of orbitals often changes a share by 10 to 60% of itself, and typically moves a centre by 0.1 eV, or by 0.3 for an early metal's d and 0.7 for a metal's p."}, "notes": ["Our DFT code projects the states on free atoms' orbitals, made orthogonal by Löwdin's method, and our own script averages over energy, so counts and shares are approximate.", "A shell's centre is the mean energy of the middle 80% of its filled states, over all its element's atoms, and its marks are the means around their 10% and 90% points. Its count includes its share of the bonds, so a formally empty shell has one too.", "What a shell has below the lowest energy that is counted, as in the 2s bands of N, O and F, is left out, so its count can be short.", "Energies are from the Fermi level, and states are counted down to −12 eV. A shell may have gaps between its marks, so its centre is a mean and needn't be a level. Weight in a distant band can pull a mark far out, and the centre too.", "Densities of states are of both spins, and are converged to about 5%, except beside narrow peaks and in dips. Those at the Fermi level are averaged over about 0.1 eV, so beside a steep edge they take in its tail.", "The rest of the states lies in shells that aren't named, such as most elements' outer s, or in no orbital, as between the atoms. Most metals' empty p shells aren't projected on, so their neighbours' counts and shares take in part of that weight.", "These states are calculated without spin–orbit coupling, which would split Hf 5d.", "The remaining notes are on the crystal's structure and ground state.", "r²SCAN can give a metal moments that are too large, or that the real one lacks, and can choose the wrong order."], "caution": "The crystal's structure or ground state is in some doubt; see the notes after the results.", "structure": {"origin_choice": 2, "cell": {"a": 4.38, "c": 9.415}, "sites": [["Mn", "4a", 0, 0.75, 0.125], ["Hf", "4b", 0, 0.25, 0.375], ["N", "8e", 0, 0.25, 0.1388]], "relaxed_in": "r²SCAN", "starting_structure": "a calculated one from the Alexandria database"}, "values": {"filled_shells": {"Mn 3d": {"electrons_per_atom": 5.3, "centre_eV": -3.45, "lower_mark_eV": -5.7, "upper_mark_eV": -1.3}, "Hf 5d": {"electrons_per_atom": 2.1, "centre_eV": -5.16, "lower_mark_eV": -7.0, "upper_mark_eV": -2.2}, "N 2p": {"electrons_per_atom": 4.3, "centre_eV": -4.71, "lower_mark_eV": -6.7, "upper_mark_eV": -2.1}}, "states_at_the_fermi_level_per_eV_per_atom": 0.16, "mean_states_per_eV_per_atom_in_ranges_from_the_fermi_level": {"−1.5 to 0 eV": 0.21, "−0.3 to 0 eV": 0.17, "0 to 0.3 eV": 0.17, "0 to 1.5 eV": 0.22}, "shares_at_the_fermi_level_percent": {"Mn 3d": 45, "N 2p": 27, "Hf 5d": 22, "the rest": 6}, "states_at_the_fermi_level_per_eV_per_atom_of_its_element": {"Mn 3d": 0.3, "Hf 5d": 0.14, "N 2p": 0.09}}, "ground_state": {"method": "r²SCAN", "program": "our DFT code", "energy_above_hull_meV_per_atom": 6, "magnetic_order": "ferromagnetic"}, "notes_on_the_results": {"notes": ["Within 1.5 eV of the Fermi level the density of states, per eV and atom and averaged over about 0.1 eV, is highest (0.50) at the upper end of that range. Within 1.5 eV of the Fermi level it is lowest (0.14) at −1.00 eV.", "The remaining notes are on the crystal's structure and ground state.", "The gap depends on the magnetic order: on the k-points of the final runs in r²SCAN, an order with opposed spins at +13.7 meV per Mn has a gap of about 0.5 eV, where the given order has none."]}, "run_times": {"this_property": ["Our DFT code, r²SCAN single point with density of states (8 atoms, 9×9×9 k-mesh, 17×17×17 k-mesh for the density of states, spin-polarised): 33 s on 16 vCPUs (AMD EPYC)."]}}